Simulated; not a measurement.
{"formula": "Sr5Ca3", "space_group": "Cmmm", "property": "electric field gradients and quadrupole couplings", "method": {"name": "r²SCAN", "program": "dft", "known_error": "In our tests on 74 crystals, none a known magnet or with a U, 83 quadrupole couplings lay typically 10% from the measured ones, but small ones can be far off, and in four salts with nearly degenerate d orbitals Fe's Mössbauer splittings were mostly 1.6 to 3 times too large."}, "notes": ["The gradients are for atoms at rest. Vzz is the tensor's principal value of largest size. A coupling is the size of eQVzz/h, for the isotope's tabulated quadrupole moment Q (Stone, IAEA, INDC(NDS)-0833, 2021). A site's number counts its element's sites in the structure's order.", "The gradients are those of the magnetic state, whose order, uneven filling of the orbitals or slight distortion can give a site a gradient or an asymmetry that the structure's symmetry forbids. Where it makes a site's atoms differ, the largest is given. An NQR line leaves out the hyperfine field of that order, which would split it."], "caution": "Some of these results are doubtful; see the notes after them.", "structure": {"cell": {"a": 11.775, "b": 11.86, "c": 5.883}, "sites": [["Sr", "2a", 0, 0, 0], ["Sr", "4e", 0.25, 0.25, 0], ["Sr", "4h", 0.2551, 0, 0.5], ["Ca", "2b", 0.5, 0, 0], ["Ca", "4j", 0, 0.2534, 0.5]], "relaxed_in": "r²SCAN", "starting_structure": "a calculated one from the Alexandria database"}, "values": {"sites": {"Sr1": {"Vzz_1e21_V_per_m2": 0.52, "asymmetry": 0.64, "isotope": "87Sr", "quadrupole_coupling_size_MHz": 3.81, "highest_NQR_line_MHz": 0.614}, "Sr2": {"Vzz_1e21_V_per_m2": -0.88, "asymmetry": 0.91, "isotope": "87Sr", "quadrupole_coupling_size_MHz": 6.52, "highest_NQR_line_MHz": 1.01}, "Sr3": {"Vzz_1e21_V_per_m2": -0.58, "asymmetry": 0.38, "isotope": "87Sr", "quadrupole_coupling_size_MHz": 4.25, "highest_NQR_line_MHz": 0.7}, "Ca1": {"Vzz_1e21_V_per_m2": 0.21, "asymmetry": 0.18, "Vzz_axis": "along a", "isotope": "43Ca", "quadrupole_coupling_size_MHz": 0.209, "highest_NQR_line_MHz": 0.045}, "Ca2": {"Vzz_1e21_V_per_m2": 0.11, "asymmetry": 0.53, "Vzz_axis": "along a", "isotope": "43Ca", "quadrupole_coupling_size_MHz": 0.113, "highest_NQR_line_MHz": 0.023}}}, "ground_state": {"method": "r²SCAN", "program": "dft", "energy_above_hull_meV_per_atom": 28, "magnetic_order": "ferromagnetic", "kind_of_order_is_decided_in_this_method": false}, "notes_on_the_results": {"notes": ["At Ca2, a coarser mesh of k-points changes the gradient by 5%.", "At Sr1, Sr2 and Sr3, a coarser mesh of k-points may change the gradient by up to a quarter, or by 0.04 × 10²¹ V/m² where it is small.", "Where the asymmetry is near 1, Vzz's sign and axis say little.", "The remaining notes are on the crystal's structure and ground state.", "The magnetic order is undecided, since a rougher run with opposed spins, which are slight within the atomic spheres, ended near or below parallel spins and wasn't followed up. DFT often gives a metal weak moments that the real one lacks, so this one's may not be real."]}, "run_times": {"this_property": ["r²SCAN single point with electric field gradients, 2 runs (8 atoms, spin-polarised): 62 s (448 k-points) and 78 s (1,008 k-points) on 16 vCPUs (AMD EPYC)."]}}